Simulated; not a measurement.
{"formula": "MgZnSe2", "space_group": "P-4m2", "property": "a dopant's or impurity's charge states, levels and formation energy", "of": {"defect": "interstitial Cu"}, "series": ["Guests between the atoms in MgZnSe2 (P-4m2)", "Cu between the atoms in different crystals"], "results": {"r²SCAN+rVV10": {"method": {"name": "r²SCAN+rVV10 supercell at one k-point, searched from several starting structures in PBEsol, corrected for its size, and set against HSE06's band edges, with the energies of the states that are stable or nearly so from a larger supercell of 96 atoms", "program": "VASP 6.6.1 for the supercells and the alignment of the band edges, and our DFT code for the host's permittivities, gap in HSE06 and competing phases, with our own scripts for the search, the relaxations and the size correction", "known_error": "As it's run here, against 10 measured levels of interstitials (all in Si or Ge), this method was 0.08 eV off on average, or 7% of the gap (18% at worst), where guessing mid-gap is 27% off. Any that it didn't find in the gap (2) count as at its edge. That passed our mark. The tests of the method as it's run here weren't blind: the calculation, and our rules for which values count, were refined after results on those cases had been seen, though nothing was fitted to them. Formation energies were checked only for 8 interstitial 3d metals in Si, and were 0.43 eV (16%) from measured ones on average, and mostly too low.", "formation_energies": "They are VASP's, all lowered by 0.01 eV, which is our DFT code's difference from it on single points at a charge of +1, each with its own elements. That is because VASP's PAW files here are lighter."}, "values": {"host_band_gap_in_HSE06_eV": 2.94, "stable_charges": [1, 0], "transition_levels": [{"charges": "+1/0", "rests_on": "a hydrogen-like model with r²SCAN's band mass", "above_valence_band_eV": 2.9, "below_conduction_band_eV": 0.04, "kind": "shallow donor"}], "formation_energy_with_fermi_level_at_valence_band_top_eV": {"+1": -0.44, "0": 2.47, "-1": 5.44}, "formation_energy_with_fermi_level_in_mid_gap_eV": 1.03, "growth_for_these_energies": {"favours_the_defect": "most", "chemical_potentials_from_elements_at_0_K_eV": {"Cu": 0.0}, "in_equilibrium_with": ["elemental Cu"]}}, "bader_charges": {"method": "Bader's partition of r²SCAN+rVV10's density in our DFT code, on VASP's structures and spins, in units of e. They are usually much smaller than formal charges.", "by_the_cell's_charge": {"+1": {"guest": 0.37, "nearest_neighbours": [{"element": "Mg", "count": 1, "mean_charge": 1.65, "in_the_perfect_crystal": 1.64}, {"element": "Zn", "count": 4, "mean_charge": 0.85, "in_the_perfect_crystal": 0.85}, {"element": "Se", "count": 4, "mean_charge": -1.2, "in_the_perfect_crystal": -1.25}]}}}, "second_code": {"method": "Our DFT code repeated the stable states in r²SCAN+rVV10 as single points on VASP's structures and spins, with its own PAW files and its own energies of the elements. It then searched each for a lower electronic state, with the spin free and the atoms held. The structures, the band edges, any change in a larger supercell and any hydrogen-like estimate are taken from the first calculation, so those aren't checked.", "formation_energy_from_the_elements_in_mid_gap": {"VASP_eV": 1.04, "dft_eV": 1.03, "difference_as_percent": -1.0}, "search_by_charge": {"+1": "It found no state more than 0.05 eV lower."}}}, "HSE06": {"method": {"name": "HSE06 supercell at one k-point, with the atoms relaxed from where r²SCAN+rVV10 left them after a search in PBEsol, and corrected for its size, with r²SCAN+rVV10's changes of energy in a larger supercell of 96 atoms", "program": "Our DFT code, after the semilocal runs in VASP 6.6.1, with our own scripts for the search, the relaxations and the size correction", "known_error": "As it's run here, against 9 measured levels of interstitials (all in Si or Ge), this method was 0.13 eV off on average, or 12% of the gap (28% at worst), where guessing mid-gap is 26% off. Any that it didn't find in the gap (2) count as at its edge. That missed our pass mark, since it lacked over a fifth of the levels. It gave no value for 1 more. The tests of the method as it's run here weren't blind: the calculation, and our rules for which values count, were refined after results on those cases had been seen, though nothing was fitted to them."}, "values": {"host_band_gap_eV": 2.94, "stable_charges": [1, 0], "transition_levels": [{"charges": "+1/0", "rests_on": "a hydrogen-like model with r²SCAN's band mass", "above_valence_band_eV": 2.9, "below_conduction_band_eV": 0.04, "kind": "shallow donor"}]}}, "DD-RSH-CAM": {"method": {"name": "DD-RSH-CAM supercell at one k-point, with the atoms relaxed from where r²SCAN+rVV10 left them after a search in PBEsol, and corrected for its size, with r²SCAN+rVV10's changes of energy in a larger supercell of 96 atoms", "program": "Our DFT code, after the semilocal runs in VASP 6.6.1, with our own scripts for the search, the relaxations and the size correction", "known_error": "As it's run here, against 9 measured levels of interstitials (all in Si or Ge), this method was 0.23 eV off on average, or 20% of the gap (54% at worst), and mostly too high, where guessing mid-gap is 26% off. Any that it didn't find in the gap (2) count as at its edge. That missed our pass mark, since it lacked over a fifth of the levels. It gave no value for 1 more. The tests of the method as it's run here weren't blind: the calculation, and our rules for which values count, were refined after results on those cases had been seen, though nothing was fitted to them."}, "values": {"host_band_gap_eV": 3.75, "stable_charges": [2, 1, -1], "further_charges_may_be_stable": true, "transition_levels": [{"charges": "+2/+1", "above_valence_band_eV": 0.14, "below_conduction_band_eV": 3.61}, {"charges": "+1/-1", "above_valence_band_eV": 3.7, "below_conduction_band_eV": 0.05}]}}}, "agreement": "The functionals r²SCAN+rVV10, HSE06 and DD-RSH-CAM agree that this defect can turn positive (a donor level), but not on whether it can also turn negative (an acceptor level): in r²SCAN+rVV10 and HSE06 it is stable at a charge of +1 and 0; in DD-RSH-CAM at +2, +1 and −1. A level counts here however deep it is, and needn't dope the crystal. Further charges may be stable in DD-RSH-CAM. The one level that can be compared is (+1/0): r²SCAN+rVV10 and HSE06 make it shallow by the same hydrogen-like model, and differ by under 1% of the gap. These results aren't independent: the hybrids start from r²SCAN+rVV10's structures and spins, or from each other's, and try no other charge, and r²SCAN+rVV10 takes HSE06's band edges.", "formation_energy_from_the_elements_in_mid_gap": {"about": "The guest comes from its element at 0 K, and any atom that it replaces returns to its own, so no compound limits their chemical potentials. The Fermi level is in the middle of HSE06's gap, and each method has its own lowest charge there. The elements have r²SCAN's structures and magnetic orders in each method, but for weak moments and moves worth under 0.05 eV, and any change that r²SCAN found in a larger supercell is added in each. Unless it's noted otherwise, the r²SCAN and rev-vdW-DF2 values are VASP's, shifted by our DFT code's difference from it on single points in r²SCAN. The HSE06 value comes from the same code and supercells as its levels, with no dispersion forces. The rev-vdW-DF2 value comes from single points in VASP on r²SCAN's structures and spins, at each charge within 0.5 eV of the lowest in r²SCAN. HSE06's and rev-vdW-DF2's formation energies haven't been checked against measurements.", "r²SCAN+rVV10": {"program": "VASP, shifted towards our DFT code", "charge": 1, "energy_eV": 1.03}, "HSE06": {"program": "our DFT code", "charge": 1, "energy_eV": 0.71, "by_charge_with_fermi_level_at_valence_band_top_eV": {"+1": -0.76}}, "rev-vdW-DF2": {"program": "VASP, shifted towards our DFT code", "charge": 1, "energy_eV": 1.05}, "agreement": {"on_the_sign": "they agree", "spread_eV": 0.34, "spread_as_percent_of_the_mean_size": 37}}, "explaining_quantities": {"about": "These are for the first supercell, and the charges that came out stable, except those whose energy is only an estimate. Each functional relaxes from the last one's structure, and stops once it's predicted to gain under 8 meV more (16 in r²SCAN, after its first step), so distances may be a few hundredths of an Å off its own minimum, or still the last one's. One k-point can split bonds that should be equal, by as much as 6% for a soft centre in a narrow gap, and so a splitting of that size doesn't show a real distortion. A guest's move off its site may be false too. Orbitals are Kohn–Sham ones at the supercell's one k-point, which misses the band edges, and count from that functional's own valence-band top with no correction for the cell's charge, so they aren't transition levels. The nearest atoms needn't all be bonded.", "host_band_edges_on_r²SCAN+rVV10's_structure_with_the_mean_potentials_aligned": {"r²SCAN+rVV10": {"valence_band_top_eV": 0.0, "conduction_band_bottom_eV": 2.42}, "HSE06": {"valence_band_top_eV": -0.35, "conduction_band_bottom_eV": 2.6}}, "host_static_permittivity_in_r²SCAN_principal_values": [7.8, 8.1, 8.1], "r²SCAN+rVV10": {"moments_and_shares": "within VASP's atomic spheres", "by_charge": {"+1": {"no_atom_moved_in_this_functional": true, "nearest_atoms_Å": {"Se": [2.46, 2.47, 2.48, 2.48], "Zn": [2.93, 2.95, 2.98, 2.98], "Mg": [2.98, 3.01]}, "largest_move_of_a_host_atom_Å": 0.1, "the_cell's_moment_μB": 0, "highest_filled_orbital": {"eV": -0.03, "percent_on_the_guest": 48}, "lowest_empty_orbital": {"eV": 3.27, "percent_on_the_guest": 0}}}}, "HSE06": {"moments_and_shares": "Hirshfeld's and Voronoi's, in our DFT code", "by_charge": {"+1": {"no_atom_moved_in_this_functional": true, "nearest_atoms_Å": {"Se": [2.46, 2.48, 2.48, 2.48], "Zn": [2.93, 2.95, 2.98, 2.98], "Mg": [2.98, 3.01]}, "largest_move_of_a_host_atom_Å": 0.1, "the_cell's_moment_μB": 0, "highest_filled_orbital": {"eV": -0.23, "percent_on_the_guest": 13}, "lowest_empty_orbital": {"eV": 3.87, "percent_on_the_guest": 1}}}}, "DD-RSH-CAM": {"moments_and_shares": "Hirshfeld's and Voronoi's, in our DFT code", "by_charge": {"+2": {"nearest_atoms_Å": {"Se": [2.42, 2.43, 2.46, 2.47]}, "largest_move_of_a_host_atom_Å": 0.22, "the_cell's_moment_μB": 1, "moment_on_the_guest_μB": 0.87, "highest_filled_orbital": {"eV": -0.36, "percent_on_the_guest": 0}, "lowest_empty_orbital": {"eV": 3.1, "percent_on_the_guest": 73}}, "+1": {"nearest_atoms_Å": {"Se": [2.48, 2.49, 2.49, 2.49], "Zn": [2.95, 2.96, 2.99, 2.99], "Mg": [3.0, 3.02]}, "largest_move_of_a_host_atom_Å": 0.1, "the_cell's_moment_μB": 0, "highest_filled_orbital": {"eV": -0.31, "percent_on_the_guest": 2}, "lowest_empty_orbital": {"eV": 4.68, "percent_on_the_guest": 1}}, "-1": {"nearest_atoms_Å": {"Se": [2.36, 2.45, 2.48], "Zn": [2.5]}, "largest_move_of_a_host_atom_Å": 1.9, "the_cell's_moment_μB": 0, "highest_filled_orbital": {"eV": 2.43, "percent_on_the_guest": 1}, "lowest_empty_orbital": {"eV": 4.88, "percent_on_the_guest": 1}}}}}, "structure": {"host": {"relaxed_in": "r²SCAN+rVV10", "relaxed_by": "our DFT code", "cell": {"a": 4.081, "c": 5.816}, "sites": [["Mg", "1a", 0, 0, 0], ["Zn", "1c", 0.5, 0.5, 0.5], ["Se", "2g", 0, 0.5, 0.2628]], "starting_structure": "an ordered model of a disordered alloy, made by putting other elements into a structure from the Materials Project or the Crystallography Open Database and relaxing it with the learned potential PET-OMat"}, "defect_in_r²SCAN+rVV10": {"supercell_vectors_Å": [[-4.081, -8.161, -5.816], [4.081, -8.161, 5.816], [-8.161, 4.081, 5.816]], "the_16_nearest_atoms_from_the_guest_by_charge_Å": {"+1": [["Se", 2.03, 0.02, 1.39], ["Se", -2.06, -0.01, 1.37], ["Se", -0.02, 2.04, -1.4], ["Se", -0.02, -2.04, -1.41], ["Zn", 2.07, -2.08, -0.01], ["Zn", 2.06, 2.11, -0.01], ["Zn", -2.12, 2.09, -0.02], ["Mg", -0.02, 0.0, 2.98], ["Zn", -2.12, -2.1, -0.02], ["Mg", -0.03, 0.0, -3.01], ["Se", 4.07, 2.03, -1.39], ["Se", 2.01, -4.09, 1.37], ["Se", 4.08, -2.03, -1.39], ["Se", 2.01, 4.11, 1.38], ["Se", -2.06, 4.08, 1.39], ["Se", -2.06, -4.09, 1.38]]}}}, "notes": {"on all the methods": ["Charges from +3 to −1 were calculated, in a supercell of 48 atoms whose images lie 10.8 Å apart. There, at one mean-value k-point, away from Γ, VASP relaxed 123 defect structures with PBEsol, and then, with r²SCAN+rVV10, the best at each charge that the defect held. A relaxation stops, often at its first step in the second functional, once it is predicted to gain under 4 meV more in the first or 8 meV in the second (16 after its first step), and that gain is counted. One that runs out of steps may have up to 50 meV left. The size correction (after Kumagai and Oba) uses a static permittivity of 7.8 to 8.1 by axis. Of the structures in PBEsol, 88 began from random places, at charges of +2, +1, 0 and −1, and one of these came to no usable end. An earlier best structure at each such charge was also relaxed further in PBEsol, towards a tolerance of 0.2 meV. Where PBEsol left other forms near the best there, the lowest few were relaxed in r²SCAN+rVV10 too. Last, six in PBEsol began from the best structure of a nearby charge. That stage, with its finds carried to nearby charges, lowered the first supercell's own state by 0.41 eV at −1.", "Only its likeliest places and some random ones were calculated, so a lower one may have been missed.", "A guest that takes a host atom's site, and leaves that atom between the others, can count as this defect too, but the search often misses such forms. The values aren't compared with those of the two as separate defects, which may cost less.", "Only the nearest neighbours are listed, so longer bonds may be left out.", "Every value leaves out spin–orbit coupling, which in r²SCAN+rVV10 narrows the host's gap by 0.12 eV (5%).", "The host was relaxed with its symmetry kept. On a coarser k-mesh that both codes took, VASP's gap with the supercell's PAW files differs from our DFT code's in HSE06 by −0.015 eV (−0.5%), and in DD-RSH-CAM by −0.023 eV (−0.6%).", "DD-RSH-CAM's share of exact exchange comes from the electronic permittivity in r²SCAN, and wasn't made self-consistent. Fitted to the screening in the random-phase approximation on r²SCAN's bands, its inverse range is 1.19 Å⁻¹.", "The search can still miss a lower structure. In 91 settled defects of a random sample, twelve further random starting structures at each charge that they held lowered the least energy at some Fermi level by over 0.1 eV in 11, in r²SCAN's first supercell. The median of those falls was 0.4 eV (17% of the gap), and the largest 1.9 eV. Counting unstable charges too, 27 of 424 states fell by over 0.1 eV. This record's search had one more round than was tested there, and how often that still misses a structure wasn't measured.", "At a charge of −1, the search's last stage replaced its earlier state, for a gain of under 0.5 eV. That earlier state could still be the lower in a larger supercell or a hybrid.", "To scale any error here, 0.1 eV is 3.4% of this crystal's gap in HSE06. The tests and other runs of ours that the methods' notes cite mostly used earlier builds of the programs."], "on r²SCAN+rVV10": ["Aligned by the mean electrostatic potential, HSE06's valence-band top lies 0.35 eV below r²SCAN+rVV10's, and its conduction-band bottom 0.18 eV above r²SCAN+rVV10's, whose gap is 2.42 eV with the supercell's settings. Unless it is said below, a deep level stays put while those edges move, so its depth changes by that edge's shift.", "With r²SCAN+rVV10, VASP also relaxed the states that are stable or nearly so in a larger supercell, of 96 atoms whose images lie 14.2 Å apart, and corrected them likewise. That changed their energies by −0.02 eV at +1 and −0.02 eV at −1. One more state was run in that cell, but at a charge of +2, a carrier that was held in the first cell didn't stay localised there by our test, which can be too strict, so its energy is less sure. The results include those changes, while the structures are the first cell's. Any other charge takes the change of the nearest one that was repeated. Counting from the valence-band top, the first cell alone gave (+1/0) shallow, about 0.038 eV from the conduction-band bottom by a hydrogen-like model.", "The level (+1/0) is shallow: no deeper state of its electron was found by a search that began in PBEsol, and a hydrogen-like model with a calculated band mass of 0.18 free-electron masses binds it by roughly 0.038 eV. No negative state was found to be stable in the gap (though −1 misses by only 0.03 eV).", "At a charge of +1, it has 4 Se at 2.47 Å, 4 Zn at 2.93 to 2.98 Å and 1 Mg at 2.98 Å.", "At a charge of −1 it or the atoms near it can rearrange, but the best such structure that was found misses being stable by 0.03 eV where it comes nearest: it has 3 Se at 2.34 to 2.44 Å and 1 Zn at 2.48 Å, and one Zn atom has moved 1.9 Å away from it.", "Where Cu has a partly filled d or f shell, its levels are less sure, since r²SCAN misplaces such a shell.", "These numbers aren't settled, and are only for information. With the Fermi level at the valence-band top, the formation energy came out at −0.17 eV at a charge of +2.", "With the Fermi level at the valence-band top, the formation energy is 1.09 eV at a charge of +3. By these runs that charge is never stable, and in a larger cell the defect may not keep it.", "With the Fermi level less than 0.44 eV above the valence-band top its energy is below zero, so it would form until it had pushed the Fermi level back.", "HSE06 often makes so wide a gap too narrow, by a few tenths of an eV or, in the widest, by over 2 eV, so levels may lie further from one edge or both than is given, and one just inside the true gap may be missed. The edges' error also passes into the formation energies of charged states, and of those with a shallow or localised carrier.", "The chemical potentials rest on energies at 0 K in r²SCAN+rVV10, by our DFT code, of the elements, the host and any competing phases, each relaxed within its symmetry and searched for lower magnetic states in small cells. Those phases were picked from lists of known and predicted crystals by earlier calculations and learned potentials' estimates, so one may have been missed. Unmeasured cells that seem to be only the host with a little of the guest weren't counted."], "on HSE06": ["Our DFT code then relaxed the perfect cell and five of the defect's structures in HSE06, on the same lattice but without dispersion forces. The perfect cell's atoms moved by up to 0.01 Å, which gained 0.00 eV, and the defect's structures were given the same moves beforehand. The valence-band top and the gap of 2.94 eV are HSE06's by our DFT code for the crystal's own cell, whose atoms were relaxed likewise, but on a k-mesh and with its symmetry kept. That hardly changed the gap.", "At each structure's end our DFT code searched for a lower electronic state, with the net spin free. The atoms were held in that search, so it can miss a state that is lower only once they have moved. For the states that count it found none more than 0.03 eV lower.", "With r²SCAN+rVV10, VASP also relaxed the states that are stable or nearly so in a larger supercell, of 96 atoms whose images lie 14.2 Å apart, and corrected them likewise. That changed their energies by −0.02 eV at +1 and −0.02 eV at −1. One more state was run in that cell, but at a charge of +2, a carrier that was held in the first cell didn't stay localised there by our test, which can be too strict, so its energy is less sure. HSE06 wasn't run in that cell, and its energies at those charges are given the same changes. Any other charge takes the change of the nearest one that was repeated.", "As the Fermi level rises through the gap, the defect's charge goes from +1 to 0. (+1/0) is shallow: no deeper state of its electron was found, and a hydrogen-like model with a calculated band mass of 0.18 free-electron masses binds it by roughly 0.038 eV. No negative state was found to be stable in the gap (though the crossing (+1/−1) lies only 0.14 eV inside the conduction band).", "Counting from the valence-band top, the study from r²SCAN+rVV10's energies, in the same gap, has (+1/0) shallow, about 0.038 eV from the conduction-band bottom by a hydrogen-like model.", "At a charge of +1, it has 4 Se at 2.47 Å, 4 Zn at 2.93 to 2.98 Å and 1 Mg at 2.98 Å.", "At a charge of −1 it can rearrange, but the best such structure that was found misses being stable by 0.32 eV where it comes nearest: it has 3 Se at 2.34 to 2.45 Å and 1 Zn at 2.49 Å, and one Zn atom has moved 1.9 Å away from it.", "In HSE06 some of the charge is in a band at a charge of +3, so that state is left out.", "The defect's own relaxation in HSE06 gained 0.02 eV at +2, 0.00 eV at +1, 0.01 eV at 0 and 0.01 eV at −1.", "Where Cu has a partly filled d or f shell, its levels are less sure, since its starting structures and spins come from semilocal functionals, and a hybrid too can misplace such a shell.", "A shallow level's depth isn't the hybrid's own, since the model takes the mass and permittivity that the study in r²SCAN used. HSE06 often makes so wide a gap too narrow, by a few tenths of an eV or, in the widest, by over 2 eV, so levels may lie further from one edge or both than is given, and one just inside the true gap may be missed."], "on DD-RSH-CAM": ["Our DFT code then relaxed the perfect cell and five of the defect's structures in DD-RSH-CAM, on the same lattice but without dispersion forces. The perfect cell's atoms moved by up to 0.02 Å, which gained 0.04 eV, and the defect's structures were given the same moves beforehand. The valence-band top and the gap of 3.75 eV are DD-RSH-CAM's by our DFT code for the crystal's own cell, whose atoms were relaxed likewise, but on a k-mesh and with its symmetry kept. That widened the gap by 0.01 eV. DD-RSH-CAM's share of exact exchange falls from 100% at short range to 19% at long range, which is the inverse of the crystal's electronic permittivity, and is half way between at 0.4 Å.", "At each structure's end our DFT code searched for a lower electronic state, with the net spin free. The atoms were held in that search, so it can miss a state that is lower only once they have moved. For the states that count it found none more than 0.03 eV lower.", "With r²SCAN+rVV10, VASP also relaxed the states that are stable or nearly so in a larger supercell, of 96 atoms whose images lie 14.2 Å apart, and corrected them likewise. That changed their energies by −0.02 eV at +1 and −0.02 eV at −1. One more state was run in that cell, but at a charge of +2, a carrier that was held in the first cell didn't stay localised there by our test, which can be too strict, so its energy is less sure. DD-RSH-CAM wasn't run in that cell, and its energies at those charges are given the same changes. Any other charge takes the change of the nearest one that was repeated.", "As the Fermi level rises through the gap, the defect's charge goes from +2 to +1, then −1. (+2/+1) lies 0.14 eV above the valence-band top and 3.61 eV below the conduction-band bottom. (+1/−1) lies 3.70 eV above the valence-band top and 0.05 eV below the conduction-band bottom. It takes more than one electron at once, but there the charge 0 lies 0.01 eV higher by a hydrogen-like estimate, so near that a negative U isn't shown.", "Counting from the valence-band top, the study from r²SCAN+rVV10's energies, in HSE06's gap of 2.9 eV, has (+1/0) shallow, about 0.038 eV from the conduction-band bottom by a hydrogen-like model.", "At a charge of +1, it has 4 Se at 2.49 Å, 4 Zn at 2.95 to 2.99 Å and 1 Mg at 3.00 Å. At a charge of +2, with one unpaired electron and 87% of the atoms' spin on one Cu, it has 4 Se at 2.42 to 2.47 Å. At a charge of −1, it has 3 Se at 2.36 to 2.48 Å and 1 Zn at 2.50 Å, and one Zn atom has moved 1.9 Å away from it.", "In DD-RSH-CAM some of the charge is in a band at a charge of +3, so that state is left out.", "The defect's own relaxation in DD-RSH-CAM gained 0.10 eV at +2, 0.01 eV at +1, 0.02 eV at 0 and 0.03 eV at −1.", "Where Cu has a partly filled d or f shell, its levels are less sure, since its starting structures and spins come from semilocal functionals, and a hybrid too can misplace such a shell. That near the valence-band top, and at so high a charge, (+2/+1) may not lie in the gap at all, given the error of the correction for the cell's size.", "A charge of 0 came out stable in r²SCAN, and here its energy is only an estimate, so the level that skips it may be false.", "The level (+1/−1) lies so near the conduction-band bottom that the charge −1 may not be stable."]}, "run_times": ["HSE06 single point, with a search for lower states, in our DFT code (48 atoms): 156 s on 8 vCPUs (AMD EPYC).", "HSE06 relaxation, with a search for lower states, in our DFT code, 6 runs (48 to 49 atoms): 118 to 801 s each on 8 vCPUs (AMD EPYC, Intel Xeon).", "HSE06 band edges of the host in our DFT code, 2 runs (4 atoms): 14 to 16 s each on 16 vCPUs (Intel Xeon).", "HSE06 relaxation of the host's own cell in our DFT code (4 atoms): 27 s on 8 vCPUs (Intel Xeon).", "DD-RSH-CAM single point, with a search for lower states, in our DFT code (48 atoms): 290 s on 8 vCPUs (AMD EPYC).", "DD-RSH-CAM relaxation, with a search for lower states, in our DFT code, 6 runs (48 to 49 atoms): 184 to 3,598 s each on 8 vCPUs (AMD EPYC).", "DD-RSH-CAM band edges of the host in our DFT code, 2 runs (4 atoms): 7 to 30 s each on 16 vCPUs (AMD EPYC, Intel Xeon).", "DD-RSH-CAM relaxation of the host's own cell in our DFT code (4 atoms): 16 s on 8 vCPUs (Intel Xeon).", "HSE06 single point of a reference in our DFT code (1 atoms): 14 s on 8 vCPUs (AMD EPYC).", "r²SCAN+rVV10 single point, with a search for lower states, in our DFT code, 2 runs (48 to 49 atoms): 41 to 57 s each on 8 vCPUs (AMD EPYC, Intel Xeon).", "r²SCAN+rVV10 single point of a reference in our DFT code (1 atoms): 3 s on 8 vCPUs (AMD EPYC)."]}